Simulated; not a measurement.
{"formula": "NbMnFeSn", "space_group": "F-43m", "property": "orbital make-up of the electronic states", "method": {"name": "r²SCAN, with Löwdin's projections of the states", "program": "our DFT code", "known_error": "In our tests on 61 crystals, our DFT code and VASP agreed within 0.05 eV on a centre and 1 point on a share nine times in ten, but another choice of orbitals often changes a share by 10 to 60% of itself, and typically moves a centre by 0.1 eV, or by 0.3 for an early metal's d and 0.7 for a metal's p."}, "notes": ["Our DFT code projects the states on free atoms' orbitals, made orthogonal by Löwdin's method, and our own script averages over energy, so counts and shares are approximate.", "A shell's centre is the mean energy of the middle 80% of its filled states, over all its element's atoms, and its marks are the means around their 10% and 90% points. Its count includes its share of the bonds, so a formally empty shell has one too.", "Energies are from the Fermi level, and states are counted down to −12 eV, or −17 for Nb 4d, Sn 5s and Sn 5p. A shell may have gaps between its marks, so its centre is a mean and needn't be a level. Weight in a distant band can pull a mark far out, and the centre too.", "Densities of states are of both spins, and are converged to about 5%, except beside narrow peaks and in dips. Those at the Fermi level are averaged over about 0.1 eV, so beside a steep edge they take in its tail.", "The rest of the states lies in shells that aren't named, such as most elements' outer s, or in no orbital, as between the atoms. Most metals' empty p shells aren't projected on, so their neighbours' counts and shares take in part of that weight.", "These states are calculated without spin–orbit coupling, which would split Sn 5p.", "The remaining notes are on the crystal's structure and ground state.", "r²SCAN puts the magnetic metals Cr, Fe and Co too low in energy beside many of their compounds, so one that has been made can seem unstable, most of all where that element is among its competing phases.", "r²SCAN can give a metal moments that are too large, or that the real one lacks, and can choose the wrong order."], "caution": "The crystal's structure or ground state is in some doubt; see the notes after the results.", "structure": {"cell": {"a": 6.283}, "sites": [["Nb", "4a", 0, 0, 0], ["Mn", "4c", 0.25, 0.25, 0.25], ["Fe", "4d", 0.75, 0.75, 0.75], ["Sn", "4b", 0.5, 0.5, 0.5]], "relaxed_in": "r²SCAN", "starting_structure": "a calculated one from the Alexandria database"}, "values": {"filled_shells": {"Nb 4d": {"electrons_per_atom": 4.5, "centre_eV": -2.32, "lower_mark_eV": -5.3, "upper_mark_eV": -0.5}, "Mn 3d": {"electrons_per_atom": 5.9, "centre_eV": -2.12, "lower_mark_eV": -3.9, "upper_mark_eV": -0.5}, "Fe 3d": {"electrons_per_atom": 6.8, "centre_eV": -2.4, "lower_mark_eV": -4.1, "upper_mark_eV": -0.7}, "Sn 5s": {"electrons_per_atom": 1.3, "centre_eV": -8.92, "lower_mark_eV": -9.9, "upper_mark_eV": -5.7}, "Sn 5p": {"electrons_per_atom": 3.1, "centre_eV": -3.97, "lower_mark_eV": -5.8, "upper_mark_eV": -1.6}}, "states_at_the_fermi_level_per_eV_per_atom": 0.38, "mean_states_per_eV_per_atom_in_ranges_from_the_fermi_level": {"−1.5 to 0 eV": 1.02, "−0.3 to 0 eV": 0.66, "0 to 0.3 eV": 0.39, "0 to 1.5 eV": 0.6}, "shares_at_the_fermi_level_percent": {"Mn 3d": 32, "Fe 3d": 31, "Nb 4d": 24, "Sn 5p": 6, "Sn 5s": 1, "the rest": 7}, "states_at_the_fermi_level_per_eV_per_atom_of_its_element": {"Nb 4d": 0.36, "Mn 3d": 0.48, "Fe 3d": 0.47, "Sn 5s": 0.008, "Sn 5p": 0.084}}, "ground_state": {"method": "r²SCAN", "program": "our DFT code", "energy_above_hull_meV_per_atom": 110, "magnetic_order": "antiferromagnetic"}, "notes_on_the_results": {"notes": ["Within 1.5 eV of the Fermi level the density of states, per eV and atom and averaged over about 0.1 eV, is highest (1.33) at −1.35 eV. Within 1.5 eV of the Fermi level it is lowest (0.35) at +0.10 eV.", "The remaining notes are on the crystal's structure and ground state.", "In its magnetic order, a distortion strains the crystal by up to 0.8%, which is averaged out in the structure that is given."]}, "run_times": {"this_property": ["Our DFT code, r²SCAN single point with density of states (8 atoms, 384 k-points, 2,475-point k-mesh for the density of states, spin-polarised): 36 s on 16 vCPUs (AMD EPYC)."]}}